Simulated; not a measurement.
{"formula": "AgMnVCl6", "space_group": "P-31c", "property": "refractive index and optical absorption", "method": {"name": "r²SCAN+U by independent particles, moved to HSE06's gap, without excitons, local fields, phonons or spin–orbit coupling", "program": "dft", "known_error": "We have no test on magnets, and in our tests on 54 other crystals with direct gaps over 1.2 eV, it missed the refractive index measured below the gap by 3% on average."}, "notes": ["HSE06 can hold up moments and open a false gap in a compound that is really a metal, as many with one d electron or a mixed valence are.", "The onsets share the error of HSE06's gap. In our tests on 44 magnetic insulators of 3d metals, HSE06 missed the measured gap, mostly an edge of absorption, by 0.7 eV on average, and was usually too wide.", "The remaining notes are on the crystal's structure and ground state.", "In our tests on five chlorides and bromides, the gap in r²SCAN with a U was up to 1.5 eV too narrow.", "r²SCAN+U can choose the wrong magnetic order, or give one to a crystal that really has none."], "caution": "Some of these results are doubtful; see the notes after them.", "structure": {"cell": {"a": 6.351, "c": 11.826}, "sites": [["Ag", "2b", 0, 0, 0], ["Mn", "2c", "1/3", "2/3", 0.25], ["V", "2d", "2/3", "1/3", 0.25], ["Cl", "12i", 0.0164, 0.3633, 0.634]], "relaxed_in": "r²SCAN+U (U = 1.7 eV on Mn and 1 eV on V)", "starting_structure": "a calculated one from the Alexandria database"}, "values": {"refractive_index_at_long_wavelengths": 1.94, "electronic_permittivity": 3.75, "refractive_index_at_589_nm": 2.02, "refractive_index_at_589_nm_by_polarisation": {"across c": 2.03, "along c": 2.0}, "birefringence_at_long_wavelengths": 0.024, "birefringence_at_589_nm": 0.03, "abbe_number": null, "onset_of_direct_absorption_at_1_per_μm_eV": 2.46, "onset_above_band_gap_eV": 0.29, "onset_of_direct_absorption_at_10_per_μm_eV": 4.06, "direct_absorption_at_589_nm_per_μm": 0, "efficiency_of_an_ideal_solar_cell_0.5_μm_thick_by_direct_absorption_percent": 12.9}, "ground_state": {"method": "r²SCAN+U", "program": "dft", "energy_above_hull_meV_per_atom": 7, "magnetic_order": "ferromagnetic", "kind_of_order_is_decided_in_this_method": false}, "notes_on_the_results": {"notes": ["Every transition is moved up by 1.29 eV, which makes the least direct gap 2.17 eV, as in HSE06. That is also its band gap.", "The transition across r²SCAN+U's least direct gap, at Γ, is forbidden or nearly so: its Kane energy 2|p|²/m is under 0.01 eV. No transition at that point up to 3.0 eV higher has a mean Kane energy of 1 eV.", "The polarisations' onsets lie close together: their spread, from where one reaches 1 per μm to where all do, is 0.02 eV.", "Up to 9 eV, the mean ε₂, smoothed by 0.1 eV, has peaks of 0.48 at 3.0 eV, 1.4 at 4.2 eV, 2.7 at 5.4 eV and 3.8 at 6.9 eV.", "The mean index rises by 0.0811 from 656 to 486 nm, for an Abbe number of 12.6, which doesn't count, since the crystal absorbs at or near those wavelengths.", "Sunlight (AM1.5G) offers 11.2 mA/cm² above the band gap of 2.17 eV, of which a film 500 nm thick on a mirror, with no reflection at its front, absorbs 7.5. With only the radiative loss of a perfect absorber with that gap, a film's efficiency would be 12.9%. That is as uncertain as the absorption near the edge.", "The shift exceeds the gap that it corrects, so the strength of the absorption near the edge is uncertain. Where that absorption is strong, the index is uncertain too, even at long wavelengths. In a magnet one shift for all transitions is crude, and those within an ion's own shell, which colour many such crystals, are missing.", "The remaining notes are on the crystal's structure and ground state.", "The magnetic order is undecided, since the lowest states are too close to rank with confidence.", "The gap depends on the order: in r²SCAN+U and on the same k-points, another state, with opposed spins and no net moment, has a gap that is 0.13 eV wider."]}, "run_times": {"this_property": ["HSE06 single point with band energies (18 atoms, 32 k-points, bands at 1 k-point, spin-polarised): 5.5 min on 16 vCPUs (Intel Xeon).", "r²SCAN+U single point with independent-particle optics (18 atoms, 144 k-points, 193 bands, k·p interpolation between the k-points, spin-polarised): 1.7 min on 16 vCPUs (Intel Xeon).", "r²SCAN+U single point with independent-particle optics (18 atoms, 144 k-points, 1 k-point for the optics, 47 empty bands, spin-polarised): 59 s on 16 vCPUs (Intel Xeon).", "Together these used 2.2 vCPU-hours."]}}